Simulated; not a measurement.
{"formula": "TiPt9Zn2", "space_group": "P4/mmm", "property": "orbital make-up of the electronic states", "method": {"name": "r²SCAN, with Löwdin's projections of the states", "program": "our DFT code", "known_error": "In our tests on 61 crystals, our DFT code and VASP agreed within 0.05 eV on a centre and 1 point on a share nine times in ten, but another choice of orbitals often changes a share by 10 to 60% of itself, and typically moves a centre by 0.1 eV, or by 0.3 for an early metal's d and 0.7 for a metal's p."}, "notes": ["Our DFT code projects the states on free atoms' orbitals, made orthogonal by Löwdin's method, and our own script averages over energy, so counts and shares are approximate.", "A shell's centre is the mean energy of the middle 80% of its filled states, over all its element's atoms, and its marks are the means around their 10% and 90% points. Its count includes its share of the bonds, so a formally empty shell has one too.", "In our tests against measurement (in arXiv:1505.05245 and arXiv:2007.11150), r²SCAN put the d states of Zn and Cd 1.6 to 3.2 eV too high.", "Energies are from the Fermi level, and states are counted down to −12 eV, or −17 for Ti 3d and Zn 3d. A shell may have gaps between its marks, so its centre is a mean and needn't be a level. Weight in a distant band can pull a mark far out, and the centre too.", "Densities of states are of both spins, and are converged to about 5%, except beside narrow peaks and in dips. Those at the Fermi level are averaged over about 0.1 eV, so beside a steep edge they take in its tail.", "The rest of the states lies in shells that aren't named, such as most elements' outer s, or in no orbital, as between the atoms. Most metals' empty p shells aren't projected on, so their neighbours' counts and shares take in part of that weight.", "These states are calculated without spin–orbit coupling, which would split Pt 5d."], "structure": {"cell": {"a": 3.905, "c": 11.676}, "sites": [["Ti", "1a", 0, 0, 0], ["Pt", "1c", 0.5, 0.5, 0], ["Pt", "2e", 0, 0.5, 0.5], ["Pt", "2h", 0.5, 0.5, 0.3329], ["Pt", "4i", 0, 0.5, 0.1649], ["Zn", "2g", 0, 0, 0.3374]], "relaxed_in": "r²SCAN", "starting_structure": "a calculated one from the Alexandria database"}, "values": {"filled_shells": {"Ti 3d": {"electrons_per_atom": 2.8, "centre_eV": -2.98, "lower_mark_eV": -6.1, "upper_mark_eV": -0.5}, "Pt 5d": {"electrons_per_atom": 9.0, "centre_eV": -3.5, "lower_mark_eV": -6.1, "upper_mark_eV": -1.1}, "Zn 3d": {"electrons_per_atom": 10.0, "centre_eV": -7.04, "lower_mark_eV": -7.4, "upper_mark_eV": -5.7}}, "states_at_the_fermi_level_per_eV_per_atom": 0.77, "mean_states_per_eV_per_atom_in_ranges_from_the_fermi_level": {"−1.5 to 0 eV": 0.85, "−0.3 to 0 eV": 0.7, "0 to 0.3 eV": 0.67, "0 to 1.5 eV": 0.43}, "shares_at_the_fermi_level_percent": {"Pt 5d": 79, "Ti 3d": 6, "the rest": 15}, "states_at_the_fermi_level_per_eV_per_atom_of_its_element": {"Ti 3d": 0.56, "Pt 5d": 0.81, "Zn 3d": 0.015}}, "ground_state": {"method": "r²SCAN", "program": "our DFT code", "energy_above_hull_meV_per_atom": 3, "magnetic_order": "none"}, "notes_on_the_results": {"notes": ["Within 1.5 eV of the Fermi level the density of states, per eV and atom and averaged over about 0.1 eV, is highest (1.28) at the lower end of that range. Within 1.5 eV of the Fermi level it is lowest (0.12) at +0.75 eV."]}, "run_times": {"this_property": ["Our DFT code, r²SCAN single point with density of states (12 atoms, 243 k-points, 1,734-point k-mesh for the density of states): 21 s on 16 vCPUs (AMD EPYC)."]}}